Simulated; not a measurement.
{"formula": "PdAuV2S4", "space_group": "P-3m1", "property": "magnetic moments under pressure", "method": {"name": "r²SCAN, from cells of slightly less and more volume with the shape and atoms relaxed, at 0 K", "program": "dft", "known_error": "In our tests of r²SCAN on three strongly magnetic metals, the net moment's fall with pressure was within 12% of the measured one in two of them, but three times too small in YFe₂, and in 29 crystals whose d ln m/d ln V was 1 or more, another meta-GGA found no magnetic order in half, and typically differed by a factor of two in the rest."}, "notes": ["The values leave out spin–orbit coupling.", "The remaining notes are on the crystal's structure and ground state.", "Without a U, r²SCAN can turn an insulating sulfide or selenide with moments into a metal, as r²SCAN did GaV₄S₈ in our tests, though most such metals had no gap in HSE06 either."], "caution": "Some of these results are doubtful; see the notes after them.", "structure": {"cell": {"a": 3.188, "c": 15.001}, "sites": [["Pd", "1a", 0, 0, 0], ["Au", "1b", 0, 0, 0.5], ["V", "2d", "1/3", "2/3", 0.2486], ["S", "2c", 0, 0, 0.1523], ["S", "2c", 0, 0, 0.3443]], "relaxed_in": "r²SCAN", "starting_structure": "a calculated one from the Open Quantum Materials Database"}, "values": {"log_moment_slope_with_log_volume": null, "hydrostatic_bulk_modulus_GPa": 67.9}, "ground_state": {"method": "r²SCAN", "program": "dft", "energy_above_hull_meV_per_atom": 70, "magnetic_order": "antiferromagnetic", "kind_of_order_is_decided_in_this_method": false}, "notes_on_the_results": {"notes": ["With 2% less and more volume (steps of 0.02 in ln V), and the shape and atoms relaxed, in the same magnetic order, the pressure changes by +1.48 and −1.24 GPa, which is a bulk modulus of 67.9 GPa. Each 1% of volume changes a by 0.49% and c by 0.02%.", "The integral of the spin density's size, which is 0.16 μB per atom, changes by −69.65% when squeezed and by +41.53% when stretched. Those make no single slope, as where the spin state changes. The squeezed side alone gives a d ln m/d ln V of 34.83 and the stretched side 20.77, and neither counts as a result.", "The remaining notes are on the crystal's structure and ground state.", "The magnetic order is undecided, since the lowest states are too close to rank with confidence. DFT often gives a metal weak moments that the real one lacks, so this one's may not be real.", "In its magnetic order, a distortion shifts atoms by up to 0.01 Å, which is averaged out in the structure that is given."]}, "run_times": {"this_property": ["r²SCAN relaxation in a fixed cell, 8 runs (16 atoms, 384 k-points, spin-polarised): from 70 s (2 steps) to 2.8 min (3 steps) on 16 vCPUs, summing to 15 min."]}}